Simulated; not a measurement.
{"formula": "PbHfO3", "space_group": "Pm-3m", "property": "phonon spectrum", "method": {"name": "harmonic phonons by finite displacements in r²SCAN", "program": "Our DFT code for the forces and phonopy 4.13 for the interpolation, with our own scripts for the force constants and sums", "known_error": "In our tests of r²SCAN, 11 of 136 crystals with a measured structure had an imaginary mode, and in 7 crystals whose lowest mode was at 20i to 73i cm⁻¹, VASP's lay within 9 cm⁻¹ of it."}, "notes": ["The force constants are from frozen waves at 10 distinct wavevectors, on a superlattice that is at least 16 Å across.", "The LO–TO splitting is from Born charges and ε∞ found by perturbation theory in our DFT code with r²SCAN.", "The optical frequencies at Γ are without the shift of the longitudinal modes.", "The zone's boundary is listed only where a wave doubles the cell.", "The dispersion's lines are in the reciprocal axes of the conventional cell, and run from Γ up to the wave that doubles the primitive cell. A point with * is interpolated, which is least sure for the lowest branches, and can make a real mode imaginary. At ζ = 0 the longitudinal modes have their shift for that direction.", "A negative frequency is an imaginary one.", "The vibrations are calculated without spin–orbit coupling, which can shift them with such heavy atoms.", "The remaining notes are on the crystal's structure and ground state.", "A real form can lie above another if it is made at high pressure or temperature. DFT can also misrank two forms, as r²SCAN puts rutile above anatase, and hcp Co above bcc.", "The gap in r²SCAN is typically 20 to 30% too narrow, by our tests.", "With spin–orbit coupling a gap in r²SCAN is usually too narrow, so it needn't be nearer the real one than the gap without."], "caution": "Some of these results are doubtful; see the notes after them.", "values": {"has_imaginary_modes": true, "most_imaginary_frequency_cm-1": -171, "most_imaginary_at": "R", "highest_frequency_cm-1": 856, "optical_frequencies_at_gamma_cm-1": [-119, -119, -119, 136, 136, 136, 154, 154, 154, 568, 568, 568], "highest_longitudinal_frequency_at_gamma_cm-1": 686, "frequencies_at_zone_boundary_cm-1": {"R": [-171, -171, -171, -46, -46, -46, 218, 218, 218, 325, 325, 325, 628, 628, 856], "M": [-163, -75, -75, -10, 99, 150, 150, 242, 242, 258, 258, 387, 553, 636, 826], "X": [-50, -50, 71, 71, 98, 162, 162, 173, 176, 221, 221, 375, 562, 562, 771]}, "dispersion_cm-1": {"(ζ, 0, 0)": {"ζ = 0": [-119, -119, 0, 0, 0, 80, 136, 136, 136, 154, 154, 353, 568, 568, 686], "ζ = 1/8*": [-107, -107, 27, 27, 52, 96, 143, 146, 146, 158, 158, 357, 568, 568, 702], "ζ = 1/4": [-81, -81, 49, 49, 79, 133, 154, 154, 159, 183, 183, 365, 565, 565, 735], "ζ = 3/8*": [-58, -58, 65, 65, 93, 159, 159, 163, 172, 210, 210, 372, 563, 563, 762], "ζ = 1/2": [-50, -50, 71, 71, 98, 162, 162, 173, 176, 221, 221, 375, 562, 562, 771]}, "(ζ, ζ, 0)": {"ζ = 0": [-119, -119, 0, 0, 0, 80, 136, 136, 136, 154, 154, 353, 568, 568, 686], "ζ = 1/8*": [-107, -96, 41, 50, 58, 95, 126, 158, 160, 174, 174, 362, 567, 579, 710], "ζ = 1/4": [-103, -55, 45, 47, 82, 122, 139, 188, 199, 215, 224, 372, 562, 608, 766], "ζ = 3/8*": [-136, -70, -45, -27, 96, 143, 153, 227, 231, 247, 250, 382, 556, 629, 811], "ζ = 1/2": [-163, -75, -75, -10, 99, 150, 150, 242, 242, 258, 258, 387, 553, 636, 826]}, "(ζ, ζ, ζ)": {"ζ = 0": [-119, -119, 0, 0, 0, 80, 136, 136, 136, 154, 154, 353, 568, 568, 686], "ζ = 1/8*": [-99, -99, 54, 54, 60, 101, 113, 158, 158, 196, 196, 365, 579, 579, 718], "ζ = 1/4": [-83, -83, -48, 35, 61, 61, 168, 183, 183, 269, 269, 365, 604, 604, 792], "ζ = 3/8*": [-144, -127, -127, -44, -44, -29, 206, 208, 208, 312, 312, 343, 622, 622, 842], "ζ = 1/2": [-171, -171, -171, -46, -46, -46, 218, 218, 218, 325, 325, 325, 628, 628, 856]}}, "density_of_states": {"bin_width_cm-1": 50, "percent_of_modes": [4, 10, 9, 11, 12, 6, 2, 6, 0, 0, 0, 8, 6, 0, 1, 3, 3, 0], "percent_imaginary": 21.2}, "mean_frequency_cm-1": null, "zero_point_energy_meV_per_atom": null, "vibrational_entropy_J_per_K_mol_atoms": null, "isochoric_heat_capacity_J_per_K_mol_atoms": null}, "structure": {"cell": {"a": 4.132}, "sites": [["Pb", "1a", 0, 0, 0], ["Hf", "1b", 0.5, 0.5, 0.5], ["O", "3c", 0, 0.5, 0.5]], "relaxed_in": "r²SCAN", "starting_structure": "a calculated one from the Materials Project"}, "ground_state": {"method": "r²SCAN", "program": "our DFT code", "energy_above_hull_meV_per_atom": 61, "magnetic_order": "none"}, "notes_on_the_results": {"notes": ["There are imaginary modes at 10 of the 10 wavevectors that were calculated. The lowest calculated mode is 171i cm⁻¹ at R. It has 100% of its kinetic energy on O. O moves furthest. So the crystal would distort at 0 K, unless zero-point motion prevents it. Heat can make such a structure stable, which harmonic phonons can't show.", "The sums over the modes don't count as values, since they need every mode to be real. With every imaginary mode, which is 21.2% of all, taken as a real one of the same size, the sums over the zone give a mean frequency of 257 cm⁻¹, a zero-point energy of 47.8 meV per atom, and at 298 K an entropy of 31.9 and a heat capacity of 21.0 J/(K·mol of atoms). The lowest gap in the spectrum runs from 387 to 553 cm⁻¹.", "The remaining notes are on the crystal's structure and ground state.", "Another structure of this formula, one from the Materials Project in space group Pbam, lies 42 meV per atom below the crystal."]}, "run_times": {"this_property": ["Our DFT code, r²SCAN single point, 10 runs: from 6 s (5 atoms, 256 k-points) to 24 s (10 atoms, 128 k-points) on 4 vCPUs (AMD EPYC), summing to 2.9 min.", "Our DFT code, r²SCAN single point, 15 runs (20 atoms, 64 k-points): 11 to 15 s each on 16 vCPUs (AMD EPYC), summing to 3.4 min.", "Our DFT code, r²SCAN DFPT permittivity and Born charges with their ground state (5 atoms, 256 k-points, further k-points of its own for the field's response): 6 s on 4 vCPUs (AMD EPYC 9R45).", "phonopy, phonon spectrum and thermal properties from given force constants (5 atoms): 2 s on 4 vCPUs (AMD EPYC).", "phonopy, phonon density of states from given force constants (5 atoms): 4 s on 4 vCPUs (AMD EPYC).", "phonopy, phonon dispersion from given force constants (5 atoms): 3 s on 4 vCPUs (AMD EPYC).", "Together these used 67 vCPU-minutes."]}}